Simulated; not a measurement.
{"formula": "MgTi2Ir3", "space_group": "P4/mmm", "property": "orbital make-up of the electronic states", "method": {"name": "r²SCAN, with Löwdin's projections of the states", "program": "our DFT code", "known_error": "In our tests on 61 crystals, our DFT code and VASP agreed within 0.05 eV on a centre and 1 point on a share nine times in ten, but another choice of orbitals often changes a share by 10 to 60% of itself, and typically moves a centre by 0.1 eV, or by 0.3 for an early metal's d and 0.7 for a metal's p."}, "notes": ["Our DFT code projects the states on free atoms' orbitals, made orthogonal by Löwdin's method, and our own script averages over energy, so counts and shares are approximate.", "A shell's centre is the mean energy of the middle 80% of its filled states, over all its element's atoms, and its marks are the means around their 10% and 90% points. Its count includes its share of the bonds, so a formally empty shell has one too.", "Energies are from the Fermi level, and states are counted down to −12 eV, or −17 for Ti 3d. A shell may have gaps between its marks, so its centre is a mean and needn't be a level. Weight in a distant band can pull a mark far out, and the centre too.", "Densities of states are of both spins, and are converged to about 5%, except beside narrow peaks and in dips. Those at the Fermi level are averaged over about 0.1 eV, so beside a steep edge they take in its tail.", "The rest of the states lies in shells that aren't named, such as most elements' outer s, or in no orbital, as between the atoms. Most metals' empty p shells aren't projected on, so their neighbours' counts and shares take in part of that weight.", "These states are calculated without spin–orbit coupling, which would split Ir 5d."], "values": {"filled_shells": {"Ti 3d": {"electrons_per_atom": 2.8, "centre_eV": -3.34, "lower_mark_eV": -5.5, "upper_mark_eV": -0.9}, "Ir 5d": {"electrons_per_atom": 8.1, "centre_eV": -3.5, "lower_mark_eV": -5.3, "upper_mark_eV": -1.7}}, "states_at_the_fermi_level_per_eV_per_atom": 0.51, "mean_states_per_eV_per_atom_in_ranges_from_the_fermi_level": {"−1.5 to 0 eV": 0.36, "−0.3 to 0 eV": 0.4, "0 to 0.3 eV": 0.71, "0 to 1.5 eV": 1.04}, "shares_at_the_fermi_level_percent": {"Ti 3d": 49, "Ir 5d": 35, "the rest": 15}, "states_at_the_fermi_level_per_eV_per_atom_of_its_element": {"Ti 3d": 0.75, "Ir 5d": 0.36}}, "structure": {"cell": {"a": 2.999, "c": 9.993}, "sites": [["Mg", "1a", 0, 0, 0], ["Ti", "2g", 0, 0, 0.3289], ["Ir", "1d", 0.5, 0.5, 0.5], ["Ir", "2h", 0.5, 0.5, 0.1793]], "relaxed_in": "r²SCAN", "starting_structure": "a calculated one from the Alexandria database"}, "ground_state": {"method": "r²SCAN", "program": "our DFT code", "energy_above_hull_meV_per_atom": 35, "magnetic_order": "none"}, "notes_on_the_results": {"notes": ["Within 1.5 eV of the Fermi level the density of states, per eV and atom and averaged over about 0.1 eV, is highest (1.53) at +0.85 eV. Within 1.5 eV of the Fermi level it is lowest (0.18) at −0.70 eV."]}, "run_times": {"this_property": ["Our DFT code, r²SCAN single point with density of states (6 atoms, 576 k-points, 3,388-point k-mesh for the density of states): 32 s on 4 vCPUs (AMD EPYC)."]}}